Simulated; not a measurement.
{"formula": "BaCaLa2In4", "space_group": "R-3m", "property": "optical response and colour of a metal", "method": {"name": "r²SCAN", "program": "dft", "known_error": "In our tests on 21 metals, its reflectance near 633 nm missed the measured one by 4 percentage points in the median, but by 19 to 28 in copper, TiN and AuAl₂, and in an earlier test by 38 in VN."}, "notes": ["The spectrum is that of independent particles, without local fields or spin–orbit coupling. The free electrons' damping isn't calculated, but taken as 0.1 eV. The transitions between bands are smeared by 0.1 eV, and their lifetimes, which would smooth peaks and dips, are left out.", "A reflectance is a flat surface's at normal incidence, and the colour is that of its mirror reflection in daylight. They and ε are means over polarisations. The film is free-standing and has that mean ε, and the sunlight is AM1.5G. The sphere is far smaller than the wavelength, and a value for a range is a mean over photon energy.", "r²SCAN misplaces the f levels of La, so the transitions from or to them are unreliable.", "The lowest plasmon is taken as the first energy at which ε₁ rises through zero with an ε₂ under 2, or under 5 if that zero is sharp. The strongest peak of energy loss can lie far higher. Over 8 eV ε₁ often grazes zero, so the plasmon can be many eV wide, and another zero could have counted. Its energy hasn't been tested against measurement."], "values": {"unscreened_plasma_energy_of_free_electrons_eV": 3.49, "polarisation_of_plasmon_and_onset": "none, as they are those of the mean ε", "lowest_plasmon_eV": 9.95, "interband_onset_eV": null, "reflectance_percent": {"450 nm": 58, "550 nm": 67, "633 nm": 66, "650 nm": 64}, "permittivity_at_633_nm": {"ε1": -10, "ε2": 24}, "interband_ε2": {"0.5 eV": 48, "0.75 eV": 26, "1 eV": 22, "1.25 eV": 27, "1.5 eV": 27, "2 eV": 23, "3 eV": 6.5, "5 eV": 5.4}, "plasmonic_quality_−ε1/ε2_at_633_nm": 0.41, "colour_CIELAB": {"L*": 85, "a*": -3, "b*": 7, "C*": 8}, "sunlight_absorbed_by_an_opaque_piece_percent": 39, "daylight_through_a_10_nm_film_percent": 26, "width_of_hyperbolic_range_eV": 0.0, "absorption_of_a_small_sphere_in_water_um2_per_um3": {"400 to 700 nm": 24, "700 to 1350 nm": 5.2}, "mean_interband_ε2_from_800_to_2500_nm": 28}, "structure": {"cell": {"a": 5.639, "c": 28.166}, "sites": [["Ba", "3a", 0, 0, 0], ["Ca", "3b", 0, 0, 0.5], ["La", "6c", 0, 0, 0.2463], ["In", "6c", 0, 0, 0.1277], ["In", "6c", 0, 0, 0.381]], "relaxed_in": "r²SCAN", "starting_structure": "a calculated one from the Alexandria database"}, "ground_state": {"method": "r²SCAN", "program": "dft", "energy_above_hull_meV_per_atom": 75, "magnetic_order": "none"}, "notes_on_the_results": {"notes": ["The free electrons' plasma energy is 3.49 eV (3.5 across c and 3.4 along c). The mean ε₁ first rises through zero at 1.00 eV, but with an ε₂ of 23 that is too damped to count as a plasmon. The lowest zero that is sharp, or has little loss, is the plasmon at 9.95 eV.", "Up to 8 eV, the mean ε₂ of the transitions between bands has local peaks of 28 at 1.6 eV and 5.8 at 4.8 eV. It is already over 1 at 0.3 eV, the lowest energy that is looked at, so no onset is given. A clear window, in which it stays under 1 just above the plasmon, is looked for only where the plasmon lies under 5 eV.", "Between 0.5 and 5 eV, a small sphere of it in water absorbs with its most prominent peak at 4.20 eV, where its cross-section for each volume is 93 μm² per μm³ and ε is −2.0 + 4.3i for the polarisation that absorbs most. The sphere's plasmon needs ε₁ near −3.5 and a small ε₂.", "From 0.97 eV to 1.41 eV, ε₁ is negative for one polarisation and positive for another, and that is the widest of several such stretches. But to count as hyperbolic it has to be larger in size than ε₂ in both, and no such range is 0.05 eV wide. Within that stretch it comes nearest at 1.02 eV, where ε is 3.4 + 23i across c and −3.4 + 25i along c."]}, "run_times": {"this_property": ["r²SCAN single point with independent-particle optics (8 atoms, 256 k-points, 152 bands, k·p interpolation between the k-points): 51 s on 4 vCPUs (AMD EPYC)."]}}